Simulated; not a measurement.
{"formula": "GeO2", "crystal": "rutile GeO2", "space_group": "P4_2/mnm", "property": "how much a point defect lowers the lattice thermal conductivity", "of": {"defect": "Y on Ge's site", "site": "2a (0, 0, 0)", "charge": -1, "unpaired_electrons": 0, "guest's_distance_from_that_site_in_r²SCAN_Å": 0.0, "masses_amu": {"Y": 88.9, "Ge": 72.6}, "1e20_per_cm3_as_percent_of_the_atoms": 0.094}, "series": ["Defects on Ge's site in rutile GeO2, at a charge of −1, as scatterers of heat", "Y on Ge's site in rutile GeO2, at each charge, as a scatterer of heat", "Y on Ge's site in different crystals, at a charge of −1, as a scatterer of heat"], "method": {"programs": "VASP 6.6.1 for the forces, phono3py 4.13 for three-phonon scattering and the Boltzmann equation, FourPhonon 1.3 for four-phonon scattering, and our own scripts for the sum over the three lowest branches, isotope scattering (by Tamura's formula), relaxations, force constants and T-matrix", "steps": ["The defect's spin and starting structure were taken from a separate search of ours in VASP, among several structures.", "It was relaxed in r²SCAN in supercells of 72 and 192 sites, and from r²SCAN's structure in HSE06 and in PBEsol in 72, each at that method's own lattice constants, in a uniform background charge. Its distances and stretching constants are given for the large supercell in r²SCAN, and for the small one in the other two.", "In each of those, force constants were calculated for the guest and its first neighbours, and for any far-moved or spin-bearing atoms and their neighbours, by moves of ±0.02 Å, with symmetry used for equivalent atoms. In r²SCAN's small supercell that was done for the nearest 9 atoms, out to about the second neighbours, and every method takes the outer ones' part from there. HSE06 and PBEsol take the change from the small supercell to the large one from r²SCAN. Further out, to about 8 Å, the change in the force constants comes from the defect's strain and the pure crystal's third-order constants.", "Each phonon's rate of scattering is the T-matrix's, which holds to all orders for one defect in an endless crystal (after Mingo and others, 2010). It's averaged over the defect's orientations, multiplied by the concentration, and added to the phonon's other rates. A rate that is given for a frequency is a weighted mean over the phonons within about 12% of it, each scaled to it as the fourth power (or within about 20% and as the square, for the pure crystal's). So near a sharp resonance it can be far from the rate at that very frequency. Mass and bonds interfere, so their separate parts don't add up to the whole. A resonance here is a frequency at which one scattering channel's phase shift rises through an odd multiple of π/2, where that channel scatters as strongly as it can. It may be sharp or very broad, and is counted only if the shift goes on by at least 0.1π before it falls back. The shifts are found with the crystal's spectrum smoothed over about 0.2% of its highest frequency, so a resonance that needs a sharper feature of that spectrum, such as a flat band's edge, isn't counted. In 200 tests on coarser grids of frequencies and wavevectors, 96% gave the same result within 3%. In the others the lowest resonance moved by up to 60%, or was found on only one grid.", "The pure crystal was relaxed in each method, at 0 K and with no thermal expansion. HSE06's was relaxed in r²SCAN with the hybrid's change in the forces and stress added, as found in a supercell of 72 atoms.", "Its harmonic force constants come from moving each atom by ±0.02 Å, in r²SCAN in a supercell of 192 atoms. HSE06's and PBEsol's are those, plus the method's own difference from r²SCAN in 72 atoms. Each supercell has one k-point, away from Γ, and a cutoff of 420 eV. The host's Ge has its d shell in the PAW core. The dipoles' long-range part has VASP's Born charges in PBEsol, and the electronic permittivity in r²SCAN from our DFT code. It's multiplied by 1.07 in HSE06 and 0.89 in PBEsol, as fitted to their distant force constants.", "Its third- and fourth-order constants were fitted to the forces in small, randomly shaken supercells, in r²SCAN and in PBEsol. HSE06 has no fit of its own. It takes r²SCAN's, with the third order multiplied by 0.98, the ratio of the two methods' cubic forces in one shaken supercell.", "The conductivity is the lattice's alone, with three-phonon, four-phonon and natural isotope scattering, and is a mean over directions unless one is named. Relaxation times were summed over a mesh of 5,625 wavevectors, except in the three lowest branches, which our own script summed over 6,000 distinct ones that crowd towards Γ. There the three- and four-phonon rates are interpolated, with the three-phonon ones near Γ calculated on meshes two and four times as fine. For longer waves than were calculated, both are taken to fall as the square of the frequency. What the full solution of the Boltzmann equation adds to the relaxation times' result was taken from a mesh of 1,053 wavevectors, and the tunnelling between branches was added."], "known_error": "This method missed our pass mark against measurements at 300 K. For 11 impurities that give few free carriers, r²SCAN's added thermal resistivity is typically off by a factor of 1.6, either way, where the mark was 1.5. The worst three are off by 2.5 to 3, and the conductivity itself typically by 22%. Of 21 pairs of their samples that differ clearly, 15 are in the right order. A twelfth impurity gave no result. No oxide is in that check. It's much worse for dopants that give free carriers. For five in Si, 3C-SiC and GaN, the measured added resistivity is typically four times r²SCAN's, and can be far more, probably because the carriers' own scattering is left out. So these values aren't those of a crystal with that many free carriers. The change in the force constants is cut off beyond the nearest atoms, in every method alike. Against r²SCAN's own forces for a frozen sound wave, on ten dopants, that put the bonds' part of the scattering off by about 10% in the middle of the acoustic band, and by a typical factor of 1.5 (2.7 at worst) at the lowest frequencies tested, either way. Against published calculations of 12 defects, r²SCAN's added resistivity is within 40% for nine. For three shallow dopants it's about two to four times smaller than theirs, which we haven't explained."}, "results": {"r²SCAN": {"mean_conductivity_at_300_K_without_free_carriers_W_per_m_K": {"pure": 53.2, "1e17 per cm³": 53.2, "1e18 per cm³": 52.8, "1e19 per cm³": 50.7, "1e20 per cm³": 39.7, "1e21 per cm³": 18.5}, "defects_per_cm3_that_lower_it_by": {"a tenth": 2.6e+19, "half": 4.1e+20}, "with_1e20_defects_per_cm3": {"fall_at_300_K_percent": 25, "added_thermal_resistivity_at_300_K_m_K_per_kW": 6.4, "conductivity_at_300_K_with_part_of_the_scattering_W_per_m_K": {"the change of mass alone": 52.5, "the change of the bonds alone": 40.2}, "other_conductivities_W_per_m_K": {"across c, at 300 K": {"pure": 44.8, "with_defects": 33.7}, "along c, at 300 K": {"pure": 69.9, "with_defects": 51.9}, "at 200 K": {"pure": 94.8, "with_defects": 60.4}, "at 400 K": {"pure": 36.8, "with_defects": 29.7}, "at 600 K": {"pure": 22.9, "with_defects": 19.9}, "with boundaries that limit free paths to 20 nm, at 300 K": {"pure": 15.3, "with_defects": 12.7}, "with boundaries that limit free paths to 100 nm, at 300 K": {"pure": 28.5, "with_defects": 21.6}, "with boundaries that limit free paths to 1000 nm, at 300 K": {"pure": 43.2, "with_defects": 31.6}}, "below_which_half_of_the_heat_is_carried_by_relaxation_times_at_300_K": {"frequency_THz": {"pure": 4.1}, "free_path_nm": {"pure": 68}}, "mean_scattering_rates_of_phonons_at_300_K_per_ns": {"1.5 THz": {"by_their_mass_alone": 0.0082}, "2 THz": {"by_their_mass_alone": 0.028, "in_the_pure_crystal": 22}, "3 THz": {"by_their_mass_alone": 0.19, "in_the_pure_crystal": 47}, "4 THz": {"by_their_mass_alone": 1.2, "in_the_pure_crystal": 77}, "6 THz": {"by_their_mass_alone": 6.6, "in_the_pure_crystal": 200}, "8 THz": {"by_their_mass_alone": 4.2, "in_the_pure_crystal": 260}}}, "lowest_resonance": {"frequency_THz": 1.1}, "the_guest's_neighbours": [{"to": "2 O", "distance_Å": 2.11, "stretching_constant_eV_per_Å2": 10.9}, {"to": "4 O", "distance_Å": 2.14, "stretching_constant_eV_per_Å2": 9.9}], "Ge's_neighbours_in_the_pure_crystal": [{"to": "4 O", "distance_Å": 1.89, "stretching_constant_eV_per_Å2": 8.7}, {"to": "2 O", "distance_Å": 1.91, "stretching_constant_eV_per_Å2": 6.1}], "principal_stiffnesses_against_moving_that_atom_alone_eV_per_Å2": {"Y": [14.0, 26.5, 34.1], "Ge in the pure crystal": [23.8, 25.5, 39.6]}}, "HSE06": {"mean_conductivity_at_300_K_without_free_carriers_W_per_m_K": {"pure": 51.7, "1e17 per cm³": 51.6, "1e18 per cm³": 51.3, "1e19 per cm³": 49.2, "1e20 per cm³": 38.6, "1e21 per cm³": 18.2}, "defects_per_cm3_that_lower_it_by": {"a tenth": 2.5e+19, "half": 4.2e+20}, "with_1e20_defects_per_cm3": {"fall_at_300_K_percent": 25, "added_thermal_resistivity_at_300_K_m_K_per_kW": 6.6, "conductivity_at_300_K_with_part_of_the_scattering_W_per_m_K": {"the change of mass alone": 51.0, "the change of the bonds alone": 39.1}, "other_conductivities_W_per_m_K": {"across c, at 300 K": {"pure": 43.1, "with_defects": 32.3}, "along c, at 300 K": {"pure": 68.7, "with_defects": 51.2}, "at 200 K": {"pure": 91.6, "with_defects": 58.3}, "at 400 K": {"pure": 35.8, "with_defects": 28.9}, "at 600 K": {"pure": 22.4, "with_defects": 19.4}, "with boundaries that limit free paths to 20 nm, at 300 K": {"pure": 15.3, "with_defects": 12.7}, "with boundaries that limit free paths to 100 nm, at 300 K": {"pure": 27.9, "with_defects": 21.3}, "with boundaries that limit free paths to 1000 nm, at 300 K": {"pure": 42.1, "with_defects": 30.8}}, "below_which_half_of_the_heat_is_carried_by_relaxation_times_at_300_K": {"frequency_THz": {"pure": 4.1}, "free_path_nm": {"pure": 66}}, "mean_scattering_rates_of_phonons_at_300_K_per_ns": {"1.5 THz": {"by_their_mass_alone": 0.0082}, "2 THz": {"by_their_mass_alone": 0.028, "in_the_pure_crystal": 22}, "3 THz": {"by_their_mass_alone": 0.19, "in_the_pure_crystal": 49}, "4 THz": {"by_their_mass_alone": 1.2, "in_the_pure_crystal": 82}, "6 THz": {"by_their_mass_alone": 6.6, "in_the_pure_crystal": 220}, "8 THz": {"by_their_mass_alone": 4.0, "in_the_pure_crystal": 270}}}, "lowest_resonance": {"frequency_THz": 1.6}, "the_guest's_neighbours": [{"to": "2 O", "distance_Å": 2.1, "stretching_constant_eV_per_Å2": 10.7}, {"to": "4 O", "distance_Å": 2.12, "stretching_constant_eV_per_Å2": 10.1}], "Ge's_neighbours_in_the_pure_crystal": [{"to": "4 O", "distance_Å": 1.88, "stretching_constant_eV_per_Å2": 8.5}, {"to": "2 O", "distance_Å": 1.91, "stretching_constant_eV_per_Å2": 5.4}], "principal_stiffnesses_against_moving_that_atom_alone_eV_per_Å2": {"Y": [14.6, 26.2, 34.3], "Ge in the pure crystal": [23.2, 25.6, 39.7]}}, "PBEsol": {"mean_conductivity_at_300_K_without_free_carriers_W_per_m_K": {"pure": 44.9, "1e17 per cm³": 44.8, "1e18 per cm³": 44.6, "1e19 per cm³": 43.0, "1e20 per cm³": 34.5, "1e21 per cm³": 16.7}, "defects_per_cm3_that_lower_it_by": {"a tenth": 3e+19, "half": 4.8e+20}, "with_1e20_defects_per_cm3": {"fall_at_300_K_percent": 23, "added_thermal_resistivity_at_300_K_m_K_per_kW": 6.7, "conductivity_at_300_K_with_part_of_the_scattering_W_per_m_K": {"the change of mass alone": 44.3, "the change of the bonds alone": 34.9}, "other_conductivities_W_per_m_K": {"across c, at 300 K": {"pure": 37.7, "with_defects": 29.2}, "along c, at 300 K": {"pure": 59.1, "with_defects": 45.0}, "at 200 K": {"pure": 78.8, "with_defects": 52.4}, "at 400 K": {"pure": 31.2, "with_defects": 25.8}, "at 600 K": {"pure": 19.5, "with_defects": 17.2}, "with boundaries that limit free paths to 20 nm, at 300 K": {"pure": 13.9, "with_defects": 11.6}, "with boundaries that limit free paths to 100 nm, at 300 K": {"pure": 25.1, "with_defects": 19.4}, "with boundaries that limit free paths to 1000 nm, at 300 K": {"pure": 37.1, "with_defects": 27.9}}, "below_which_half_of_the_heat_is_carried_by_relaxation_times_at_300_K": {"frequency_THz": {"pure": 4.0}, "free_path_nm": {"pure": 59}}, "mean_scattering_rates_of_phonons_at_300_K_per_ns": {"1.5 THz": {"by_their_mass_alone": 0.01, "in_the_pure_crystal": 17}, "2 THz": {"by_their_mass_alone": 0.035, "in_the_pure_crystal": 29}, "3 THz": {"by_their_mass_alone": 0.25, "in_the_pure_crystal": 55}, "4 THz": {"by_their_mass_alone": 1.7, "in_the_pure_crystal": 94}, "6 THz": {"by_their_mass_alone": 4.7, "in_the_pure_crystal": 220}, "8 THz": {"by_their_mass_alone": 2.6, "in_the_pure_crystal": 240}}}, "lowest_resonance": {"frequency_THz": 0.76}, "the_guest's_neighbours": [{"to": "2 O", "distance_Å": 2.11, "stretching_constant_eV_per_Å2": 10.0}, {"to": "4 O", "distance_Å": 2.13, "stretching_constant_eV_per_Å2": 9.6}], "Ge's_neighbours_in_the_pure_crystal": [{"to": "4 O", "distance_Å": 1.9, "stretching_constant_eV_per_Å2": 8.0}, {"to": "2 O", "distance_Å": 1.93, "stretching_constant_eV_per_Å2": 5.4}], "principal_stiffnesses_against_moving_that_atom_alone_eV_per_Å2": {"Y": [13.1, 24.3, 31.5], "Ge in the pure crystal": [21.4, 23.1, 36.2]}}}, "structure": {"host": {"cell_in_Å": {"r²SCAN": {"a": 4.421, "c": 2.888}, "HSE06": {"a": 4.417, "c": 2.879}, "PBEsol": {"a": 4.449, "c": 2.909}}, "sites_in_r²SCAN": [["Ge", "2a", 0.0, 0.0, 0.0], ["O", "4f", 0.3057, 0.3057, 0.0]], "starting_structure": "a measured one from the Crystallography Open Database"}, "the_guest's_place_in_r²SCAN_as_fractions_of_the_cell": [0.0, 0.0, 0.0], "nearby_atoms_in_r²SCAN_in_Å_from_the_guest_with_x_along_a_and_y_in_the_plane_of_a_and_b": [["Y", 0.0, 0.0, 0.0], ["O", 1.49, 1.49, 0.0], ["O", -1.49, -1.49, 0.0], ["O", 0.93, -0.93, 1.69], ["O", -0.93, 0.93, 1.69], ["O", 0.93, -0.93, -1.69], ["O", -0.93, 0.93, -1.69], ["Ge", 0.0, 0.0, 2.97], ["Ge", 0.0, 0.0, -2.97]]}, "notes": {"on all the methods": ["These values are for this defect alone, spread at random, with no clusters or precipitates. The higher concentrations may be far more than the crystal can dissolve.", "A charged defect comes with free carriers or with other defects that balance its charge, and their own scattering is left out, as is any heat that carriers conduct. For a shallow dopant, the free carriers can scatter more than the dopant does.", "The charge's pull on the ions is included only within the supercell. In 16 tests in r²SCAN, carrying it on to 11 Å by Coulomb's law typically raised the added resistivity by about 10% (from −4 to +21%), so it's probably a little low here, unless other charges screen that pull. The rates at the lowest frequencies typically rose by half, and at most nearly threefold, while some others fell. In 56 more tests it moved the lowest resonance by over 10% in about a tenth, and at most by a factor of two.", "Spin–orbit coupling is left out.", "In r²SCAN, the added resistivity at 1e20 per cm³ changes by 1.3% without the finest mesh of wavevectors, by relaxation times, and by 0.51% if the second neighbours' own force constants come from the strain alone.", "The pure crystal's own force constants and scattering rates were calculated once beforehand, in 280 core-hours, which the runs below leave out.", "VASP prints its BRMIX warning once in a charged cell's first, rough run, since that starts from neutral atoms' density. That one is harmless."], "on r²SCAN": ["The guest is held so loosely that it would move by 0.21 Å (root mean square) along its softest direction at 300 K, against 0.07 Å in the pure crystal. Harmonic force constants describe that poorly, so these values are rough."], "on PBEsol": ["The guest is held so loosely that it would move by 0.30 Å (root mean square) along its softest direction at 300 K, against 0.08 Å in the pure crystal. Harmonic force constants describe that poorly, so these values are rough."]}, "run_times": ["r²SCAN relaxation in VASP (72 atoms): 628 s on 16 vCPUs (AMD EPYC).", "r²SCAN force constants in VASP (72 atoms): 1,348 s on 16 vCPUs (Intel Xeon).", "the change in the force constants, and the supercell's stability, 4 runs: 2 s each on 4 vCPUs (AMD EPYC).", "r²SCAN relaxation in VASP (192 atoms): 1,226 s on 32 vCPUs (AMD EPYC).", "r²SCAN force constants in VASP, 3 runs (192 atoms): 836 to 2,127 s each on 32 vCPUs (AMD EPYC, Intel Xeon).", "the T-matrix, and the Boltzmann equation in phono3py, 3 runs: 317 to 473 s each on 16 vCPUs (AMD EPYC).", "the scattering's phase shifts, for any resonances, 3 runs: 64 to 79 s each on 16 vCPUs (AMD EPYC, Intel Xeon).", "HSE06 relaxation in VASP (72 atoms): 614 s on 16 vCPUs (Intel Xeon).", "HSE06 force constants in VASP (72 atoms): 2,874 s on 16 vCPUs (AMD EPYC).", "PBEsol relaxation in VASP (72 atoms): 108 s on 16 vCPUs (Intel Xeon).", "PBEsol force constants in VASP (72 atoms): 421 s on 16 vCPUs (AMD EPYC)."]}